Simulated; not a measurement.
{"formula": "KCaSmBr6", "space_group": "P-31c", "property": "effective masses", "method": {"name": "r²SCAN+rVV10 without spin–orbit coupling or phonons, as the bare bands' conductivity masses, averaged over each edge's carriers at 300 K", "program": "Our DFT code and BoltzTraP2 26.3.1"}, "notes": ["A carrier's mass is the harmonic mean over directions.", "The distance to the next band is the least at one k-point, among the states within 0.1 eV of the edge.", "Real 4f levels, which are left out, can lie within the gap, and then take the place of a band edge.", "The remaining notes are on the crystal's structure and ground state.", "Sm is calculated as trivalent, with its 4f electrons held in the core, so their moment and levels are left out. Its PAW file is pslibrary's, regenerated with an added f projector that was set by agreement with VASP.", "Sm's empty 4f level may really lie below the conduction band, and narrow the gap.", "The gap in r²SCAN+rVV10 is usually too narrow, unless a real 4f level lies inside it."], "caution": "Some of these results are doubtful; see the notes after them.", "structure": {"cell": {"a": 7.411, "c": 13.602}, "sites": [["K", "2b", 0, 0, 0], ["Ca", "2c", "1/3", "2/3", 0.25], ["Sm", "2d", "2/3", "1/3", 0.25], ["Br", "12i", 0.0029, 0.3684, 0.6297]], "relaxed_in": "r²SCAN+rVV10", "starting_structure": "a calculated one from the Alexandria database"}, "values": {"electron_mass_mₑ": 4.5, "electron_masses_by_direction_mₑ": {"in the ab plane": 3.5, "along c": 11}, "electron_density_of_states_mass_mₑ": 7.9, "effective_density_of_conduction_states_at_300_K_per_cm3": 5.5e+20, "conduction_bottom_at": "M", "distance_to_the_next_conduction_band_eV": 0.0, "hole_mass_mₑ": 3.0, "hole_masses_by_direction_mₑ": {"in the ab plane": 14, "along c": 1.2}, "hole_density_of_states_mass_mₑ": 7.1, "effective_density_of_valence_states_at_300_K_per_cm3": 4.8e+20, "valence_top_at": "Γ", "distance_to_the_next_valence_band_eV": 0.0}, "ground_state": {"method": "r²SCAN+rVV10", "program": "our DFT code", "energy_above_hull_meV_per_atom": 27, "magnetic_order_without_4f_moments": "none"}, "notes_on_the_results": {"on_the_method": {"known_error": "We have no test on bands as narrow as its electrons' and holes', whose masses depend strongly on the functional, and whose real carriers often hop as small polarons."}}, "run_times": {"this_property": ["Our DFT code, r²SCAN+rVV10 single point with band energies, 6 runs (18 atoms, 18 k-points): from 15 s (bands at 12 k-points) to 69 s (bands at 320 k-points) on 16 vCPUs (Intel Xeon), summing to 3.5 min.", "Our DFT code, r²SCAN+rVV10 single point with band energies (18 atoms, 18 k-points, bands at 1 k-point): 17 s on 4 vCPUs (Intel Xeon).", "BoltzTraP2, band interpolation and Boltzmann transport (18 atoms, 16 bands, 366 irreducible k-points): 11 s on 4 vCPUs (AMD EPYC).", "Together these used 59 vCPU-minutes."]}}